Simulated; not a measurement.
{"formula": "AmBrCl", "space_group": "Pnma", "property": "magnetic ordering temperature, exchange couplings and magnons", "method": {"name": "r²SCAN+rVV10 fit to collinear orders' energies, with a classical Monte Carlo", "program": "The DFT code and UppASD 6.0.2", "known_error": "Our tests had too few crystals with such spins to give its error."}, "notes": ["The couplings are from the energies of collinear orders, with the relaxed crystal held. 24 runs were made, in cells of up to 24 atoms. The k-meshes have 16 to 45 points.", "The Curie–Weiss temperature is much rougher than an ordering temperature, and can have the wrong sign where couplings compete.", "With the same couplings, quantum spins S would have mean-field and Curie–Weiss temperatures (S + 1)/S times as large as these classical ones.", "The remaining notes are on the crystal's structure and ground state.", "Nearly all the compounds of Am from which the hull is built are copies of like elements' compounds, so a missing competing phase is likelier than usual.", "In our tests against measurement, r²SCAN bound trivalent americium too weakly, by about 0.8 eV for each Am atom, and tetravalent by 0.4. So it can make americium divalent where it really isn't.", "r²SCAN puts the filled 5f levels of americium too high and the empty ones too low, so the real gap may be much wider than r²SCAN's, as it was by 1.5 to 2 eV in our tests of three dioxides.", "With spin–orbit coupling a gap in r²SCAN+rVV10 is usually too narrow, so it needn't be nearer the real one than the gap without.", "r²SCAN+rVV10 can choose the wrong magnetic order, or give one to a crystal that really has none."], "caution": "Some of these results are doubtful; see the notes after them.", "values": {"curie_temperature_K": null}, "structure": {"cell": {"a": 7.726, "b": 4.479, "c": 9.019}, "sites": [["Am", "4c", 0.2332, 0.25, 0.1277], ["Br", "4c", 0.4714, 0.25, 0.8325], ["Cl", "4c", 0.3563, 0.25, 0.4347]], "relaxed_in": "r²SCAN+rVV10", "starting_structure": "a guess, made by putting other elements into another crystal's structure, with its cell estimated from like compounds, by learned potentials and a fit to DFT's volumes"}, "ground_state": {"method": "r²SCAN+rVV10", "program": "dft", "energy_above_hull_meV_per_atom": 0, "magnetic_order": "ferromagnetic"}, "notes_on_the_results": {"notes": ["Because of the f moments of Am, none of the figures below is given as a value.", "They are fitted to E = −Σ J e·e over pairs of unit vectors, so a positive J favours parallel spins. There are 14 couplings, out to 9.0 Å, which take in those of longer bonds. The fit has no separate term for 4 bonds within that reach, the shortest at 7.96 Å, so their couplings are either missing or taken in by others. The model lacks a coupling between spins two steps apart along a row of neighbours, at 9.0 Å, which no order in a merely doubled cell can show. The fit misses the energies by 0.01 meV per spin, where those energies span 7.1 meV per spin. The spins are Am 7.0 μB, by the orders' net moments. Spin–orbit coupling is left out, and the functional describes the f moments of Am badly, so what follows may be far from the truth.", "The chief couplings in meV, each with the first atom's number of such neighbours: Am–Am −0.18 (2 at 4.45 Å), −0.08 (2 at 4.48 Å), +0.88 (2 at 4.83 Å), +0.98 (4 at 5.04 Å), +0.43 (2 at 5.23 Å), +0.45 (4 at 6.31 Å), +0.03 (2 at 7.73 Å), +0.05 (2 at 7.83 Å), +0.04 (2 at 7.94 Å), +0.08 (2 at 8.19 Å), +0.04 (4 at 8.93 Å), +0.06 (4 at 9.02 Å), +0.01 (6 at 9.02 Å).", "All of one atom's couplings add up to: Am +8.71 meV.", "In the model this order is stable against every small turn, so no spiral, canting or other order lies lower. But the coupling that the model lacks, two steps along a row, can turn such an order into a spiral, and usually lowers the ordering temperature. So a spiral isn't ruled out for the crystal.", "In a classical Monte Carlo (UppASD) it orders at 28 K, against 34 K in mean field. The Curie–Weiss temperature is +34 K for these classical spins.", "Magnons, by UppASD's linear spin-wave theory without anisotropy: their band is 4.0 meV wide, and the stiffness D of ħω = Dq² is 13 meV Å², the geometric mean of three principal values that run from 10 to 18. That is an exchange stiffness A of 0.48 pJ/m."]}, "run_times": {"this_property": ["r²SCAN+rVV10 single point, 10 runs (spin-polarised): from 23 s (12 atoms, 45 k-points) to 3.4 min (24 atoms, 16 k-points) on 4 vCPUs, summing to 22 min.", "r²SCAN+rVV10 single point, 14 runs (24 atoms, spin-polarised): from 28 s (18 k-points) to 80 s (3×3×3 k-mesh) on 16 vCPUs (Intel Xeon), summing to 12 min.", "UppASD, classical Heisenberg Monte Carlo temperature scan with the model's ground state and spin waves (4 spins and 76 couplings per cell, supercells of some thousands of spins): 17 s on 16 vCPUs (Intel Xeon).", "Together these used 4.7 vCPU-hours."]}}